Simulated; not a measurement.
{"compound": "Ti(C14H25N2)2(NMe2)2", "formula": "C32H62N6Ti", "g_per_mol": 578.8, "ligands_with_charges_guessed_from_their_bond_lengths": {"C14H25N2": "CC(=NC1CCCCC1)[N-]C1CCCCC1, bound by 2 N", "NMe2": "C[N-]C, bound by 1 N"}, "crystal": "The start is a measured structure (at 163 K, Sun et al., 2009, doi:10.1021/om900162b; COD 4069375). As it's used here, it's in P2_1 and is made of molecules, with 2 C32H62N6Ti in a primitive cell.", "method": "Plane-wave PAW DFT in VASP 6.6.1, at 520 eV, without spin–orbit coupling. rev-vdW-DF2 relaxed the crystal, with its cell and in its starting symmetry unless a mode at Γ proved clearly unstable, and the free molecule. r²SCAN-D4, r²SCAN+rVV10 and, in all but the dearest crystals, PBE0-D4 are single points on those structures. The compound is taken to stay this crystal and to evaporate whole: melting, other crystal forms, the loss of a ligand and decomposition weren't calculated, so a value doesn't show that it can be sublimed. Each molecule is in a cube that keeps it over 9 Å from its images, with a dipole correction. The crystal's k-mesh is 2×2×1 for its energies, in a primitive cell of 9.2×10.4×18.0 Å, and repeats over at least 10.5 Å for its relaxation. PBE0's exact exchange is cut off at 7 Å in both phases. No larger or smaller molecule was tried in the vapour. Its vibrations weren't calculated, so it has no vapour pressure, and the crystal's stability is untested.", "known_errors": ["In a check against measurements, rev-vdW-DF2 met our marks for enthalpies and temperatures, but missed our mark for changes between like compounds. They're mostly halides, carbonyls, cyclopentadienyls and β-diketonates, with no amide or alkoxide. Some vibrations, single points and gases' shapes were redone after its first scores.", "On 69 measured crystals the enthalpy's mean error was 13% in rev-vdW-DF2, 13% in r²SCAN-D4, 19% in r²SCAN+rVV10 and 11% in PBE0-D4, with biases of +8%, +3%, +17% and +3%. Part of that is the measurements', as two of one compound differ by 13% on average, in the 39 that have several. In rev-vdW-DF2 the change between 92 like pairs was off by 14 kJ/mol (81% of its mean size), with the right sign in 40 of the 53 changes of 10 kJ/mol or more.", "On 29, the kelvins at which a measured pressure is reached were off by 8%, 12%, 8% and 12%, in that order of methods, and the pressures by a mean 1.0, 1.6, 1.0 and 1.7 powers of ten. For the 16 metal-organics, hypothetical packings included, log10 of the calculated pressure over the measured one averaged +1.2, +1.9, +0.1 and +2.4, and 9 M(acac)3's entropies of sublimation were 12 to 20% too high, which r²SCAN+rVV10's high enthalpies offset.", "Hypothetical packings were off by 24% in 25 enthalpies and 15% in 6 temperatures, in rev-vdW-DF2. The worst temperature, ZrBr4's, was off by -44%.", "A second DFT program, our DFT code, repeated 44 early crystals' static energies on the same structures. It differed by a mean 1.5% in r²SCAN+rVV10, but was always lower in rev-vdW-DF2: by 4 to 7% for compounds with carbon, and by up to 18% for halides.", "In small crystals, 680 eV (six tested) or finer grids (five) moved the static energies by 0.6% at most. Another 3 Å on the least vacuum and the mesh's least repeat (eleven) moved them by up to 0.3%, or 2% in SbI3. A larger cell for the vibrations moved six crystals' entropies by up to 1.6%, and their lowest optical modes by up to 7%, but in 39 whose first cell had forces of over 0.04 eV/Å it moved the entropy by up to 6%, and in 17 of those a low mode by 10 to 58%. ", "For a random 30 early molecules of over 35 atoms, a longer search of the gas's shapes, from another seed, gained at most 0.6 kJ/mol (0.3% of the static energy). "], "spin": {"net_unpaired_electrons": "0", "about": "The lowest that was found in r²SCAN, for the molecule in its starting shape. It's held in both phases, with the crystal's molecules parallel.", "others_in_kJ_per_mol_above_it": {"2": 196}}, "sublimation": [{"change": "Ti(C14H25N2)2(NMe2)2, crystal → Ti(C14H25N2)2(NMe2)2, gas", "static_energy_kJ_per_mol": {"rev-vdW-DF2": 173.2, "r²SCAN-D4": 146.0, "r²SCAN+rVV10": 175.7, "PBE0-D4": 137.3, "range": "38.4 kJ/mol, 24% of their mean size"}, "enthalpy_at_298_K_kJ_per_mol_guessed_as_2RT_less": {"rev-vdW-DF2": 168.2, "r²SCAN-D4": 141.0, "r²SCAN+rVV10": 170.7, "PBE0-D4": 132.3, "range": "38.4 kJ/mol, 25% of their mean size"}}], "parts_of_the_first_static_energy_kJ_per_mol": {"parting_the_rigid_molecules_in_rev-vdW-DF2": 182.0, "their_relaxing_in_the_gas_in_rev-vdW-DF2": -8.8, "the_D4_term_of_r²SCAN-D4": 110.4, "the_D4_term_of_PBE0-D4": 166.9}, "in_rev-vdW-DF2": {"mean_bonds_Å": {"measured": {"Ti–N": 2.105}, "relaxed_crystal": {"Ti–N": 2.109}, "gas": {"Ti–N": 2.106}}, "crystal": {"density_g_per_cm3": 1.149, "short_contacts_between_molecules_Å": {"C···H": 2.76, "H···H": 2.22, "C···C": 3.61}, "space_group": "P2_1", "hall_symbol": "P 2yb", "cell_Å_and_degrees": [10.413, 9.181, 18.048, 90.0, 104.211, 90.0], "fractional_sites": "Ti 0.3261 0.9634 0.2931; N 0.4558 0.0498 0.3789; N 0.2535 0.8327 0.3577; N 0.1916 0.1355 0.2673; N 0.3502 0.1332 0.2039; N 0.2266 0.8415 0.1842; N 0.4371 0.8147 0.2471; C 0.5005 0.1998 0.3798; C 0.5232 0.9786 0.4495; C 0.2121 0.6834 0.3393; C 0.2313 0.8703 0.4316; C 0.1912 0.3448 0.1793; C 0.3639 0.6650 0.1290; C 0.9438 0.2504 0.4179; C 0.6659 0.2085 0.0913; C 0.8155 0.8480 0.0614; C 0.7892 0.6507 0.3985; C 0.0527 0.3567 0.4095; C 0.8803 0.1772 0.3415; C 0.5456 0.1177 0.0505; C 0.6244 0.3324 0.1373; C 0.9126 0.9514 0.0364; C 0.8806 0.7009 0.0869; C 0.6800 0.5409 0.3650; C 0.8062 0.7588 0.3371; C 0.1561 0.2813 0.3755; C 0.9837 0.1001 0.3081; C 0.4684 0.0591 0.1064; C 0.5456 0.2741 0.1922; C 0.0402 0.9706 0.0993; C 0.0086 0.7209 0.1494; C 0.5494 0.6196 0.3313; C 0.6766 0.8396 0.3025; C 0.0921 0.2066 0.2989; C 0.4243 0.1844 0.1507; C 0.1070 0.8234 0.1239; C 0.5610 0.7351 0.2713; C 0.2467 0.2034 0.2163; C 0.3395 0.7738 0.1866; H 0.4816 0.2592 0.4297; H 0.4498 0.2578 0.3277; H 0.6088 0.2055 0.3844; H 0.6328 0.9842 0.4586; H 0.4950 0.8633 0.4494; H 0.5002 0.0322 0.5001; H 0.2659 0.6083 0.3847; H 0.2316 0.6500 0.2847; H 0.1046 0.6687 0.3352; H 0.1249 0.8603 0.4316; H 0.2629 0.9824 0.4480; H 0.2859 0.7952 0.4769; H 0.2412 0.3810 0.1358; H 0.2015 0.4315 0.2226; H 0.0846 0.3333 0.1521; H 0.2731 0.6365 0.0861; H 0.4072 0.5641 0.1575; H 0.4358 0.7099 0.0992; H 0.8679 0.3074 0.4400; H 0.9868 0.1656 0.4604; H 0.7179 0.2526 0.0497; H 0.7375 0.1374 0.1308; H 0.7255 0.8329 0.0147; H 0.7828 0.8975 0.1097; H 0.7621 0.7111 0.4457; H 0.8834 0.5945 0.4236; H 0.1004 0.4072 0.4651; H 0.0071 0.4468 0.3712; H 0.8296 0.2614 0.3006; H 0.8030 0.0999 0.3483; H 0.5769 0.0270 0.0189; H 0.4788 0.1868 0.0072; H 0.5629 0.4113 0.0973; H 0.7124 0.3933 0.1692; H 0.8658 0.0586 0.0203; H 0.9372 0.9069 0.9845; H 0.9033 0.6454 0.0371; H 0.8114 0.6291 0.1074; H 0.6670 0.4623 0.4089; H 0.7095 0.4767 0.3199; H 0.8387 0.6986 0.2915; H 0.8855 0.8376 0.3609; H 0.2314 0.3597 0.3668; H 0.2098 0.1977 0.4154; H 0.9368 0.0509 0.2521; H 0.0302 0.0101 0.3456; H 0.3804 0.9973 0.0755; H 0.5305 0.9831 0.1476; H 0.6091 0.2036 0.2360; H 0.5126 0.3645 0.2235; H 0.1107 0.0425 0.0800; H 0.0185 0.0232 0.1499; H 0.0567 0.6148 0.1661; H 0.9863 0.7680 0.2013; H 0.5154 0.6753 0.3774; H 0.4702 0.5414 0.3053; H 0.6497 0.9095 0.3460; H 0.6883 0.9129 0.2559; H 0.0415 0.2931 0.2593; H 0.3617 0.2563 0.1068; H 0.1297 0.7749 0.0721; H 0.5839 0.6774 0.2219"}, "gas": {"Ti(C14H25N2)2(NMe2)2": {"search": "The learned potential OrbMol-v2 relaxed 40 shaken starts, with any groups turned, and no other isomer tried. DFT relaxed the shape that it has in the crystal's start, and the potential's lowest. They ended within 0.3 kJ/mol.", "ligand_atoms_at_bonding_distance": "Ti has 6 N", "dipole_D": 1.36, "structure_Å": "Ti -0.609 0.040 0.492; N -1.310 -1.177 1.852; N -1.984 1.394 0.808; N 1.070 0.766 1.503; N 1.369 -1.061 0.277; N 0.098 0.964 -1.461; N -1.305 -0.751 -1.314; C -0.496 -2.018 2.710; C -2.715 -1.391 2.149; C -2.585 2.221 -0.223; C -2.548 1.737 2.100; C 3.369 -0.222 1.560; C -0.804 0.053 -3.631; C 0.662 3.784 4.548; C 2.125 -4.678 -1.937; C 2.701 4.360 -1.960; C -4.598 -3.525 -1.371; C 1.283 2.441 4.942; C 1.135 4.212 3.156; C 2.461 -3.335 -2.591; C 2.469 -4.654 -0.445; C 3.302 2.956 -2.062; C 1.316 4.405 -2.611; C -4.746 -2.213 -2.146; C -3.176 -4.078 -1.508; C 0.971 1.364 3.899; C 0.827 3.142 2.105; C 1.746 -2.181 -1.884; C 1.773 -3.494 0.272; C 2.372 1.910 -1.442; C 0.380 3.352 -2.010; C -3.708 -1.184 -1.689; C -2.130 -3.056 -1.053; C 1.421 1.779 2.485; C 2.083 -2.136 -0.384; C 0.977 1.935 -2.086; C -2.270 -1.723 -1.800; C 1.931 -0.192 1.099; C -0.656 0.108 -2.129; H -0.699 -1.799 3.781; H 0.573 -1.861 2.522; H -0.717 -3.096 2.553; H -3.001 -2.455 2.004; H -3.353 -0.775 1.502; H -2.947 -1.146 3.208; H -3.688 2.088 -0.238; H -2.192 1.968 -1.215; H -2.392 3.301 -0.043; H -2.382 2.809 2.342; H -2.099 1.134 2.900; H -3.648 1.580 2.117; H 3.865 -1.162 1.296; H 3.426 -0.099 2.652; H 3.935 0.608 1.106; H -0.369 0.932 -4.119; H -1.866 -0.003 -3.911; H -0.309 -0.847 -4.033; H 0.911 4.557 5.294; H -0.440 3.687 4.544; H 2.659 -5.500 -2.442; H 1.043 -4.880 -2.058; H 3.370 5.103 -2.426; H 2.611 4.640 -0.893; H -4.815 -3.341 -0.301; H -5.335 -4.266 -1.722; H 0.924 2.123 5.935; H 2.380 2.562 5.028; H 2.227 4.394 3.187; H 0.668 5.169 2.866; H 2.189 -3.348 -3.661; H 3.556 -3.176 -2.549; H 3.565 -4.549 -0.332; H 2.197 -5.611 0.031; H 4.290 2.922 -1.570; H 3.476 2.713 -3.128; H 1.425 4.220 -3.698; H 0.871 5.409 -2.509; H -5.764 -1.805 -2.028; H -4.612 -2.415 -3.226; H -2.995 -4.344 -2.567; H -3.066 -5.011 -0.929; H 1.449 0.405 4.167; H -0.117 1.171 3.869; H 1.222 3.444 1.120; H -0.262 3.028 1.982; H 2.010 -1.213 -2.343; H 0.654 -2.295 -1.988; H 0.677 -3.639 0.259; H 2.071 -3.459 1.334; H 2.798 0.896 -1.539; H 2.256 2.104 -0.362; H -0.596 3.362 -2.526; H 0.178 3.583 -0.948; H -3.890 -0.907 -0.634; H -3.794 -0.251 -2.274; H -2.227 -2.865 0.028; H -1.112 -3.451 -1.209; H 2.523 1.911 2.512; H 3.180 -1.977 -0.317; H 1.126 1.694 -3.160; H -2.078 -1.940 -2.872"}}}, "run_times": ["r²SCAN single point on a molecule, to choose its spin, in VASP, 2 runs (101 atoms): 113 to 183 s each on 32 vCPUs (AMD EPYC, Intel Xeon).", "rev-vdW-DF2 relaxation of a crystal and its cell in VASP (202 atoms): 1,265 s on 32 vCPUs (AMD EPYC).", "single points on a crystal, up to r²SCAN+rVV10, in VASP (202 atoms): 428 s on 32 vCPUs (Intel Xeon).", "single points on a crystal, up to PBE0, in VASP (202 atoms): 2,016 s on 32 vCPUs (AMD EPYC).", "rev-vdW-DF2 single point on a molecule in its crystal's shape, in VASP (101 atoms): 252 s on 32 vCPUs (AMD EPYC).", "a search of a molecule's shapes, with the learned potential OrbMol-v2 (101 atoms): 628 s on 8 vCPUs (AMD EPYC).", "rev-vdW-DF2 relaxation of a molecule in VASP, 2 runs (101 atoms): 1,595 to 2,645 s each on 32 vCPUs (AMD EPYC).", "single points on a molecule, up to r²SCAN+rVV10, in VASP (101 atoms): 696 s on 32 vCPUs (AMD EPYC).", "single points on a molecule, up to PBE0, in VASP (101 atoms): 2,797 s on 32 vCPUs (AMD EPYC)."]}